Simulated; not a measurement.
{"formula": "Mo2Se3S", "space_group": "P-6m2", "property": "Pockels effect", "method": {"name": "r²SCAN perturbation theory for χ⁽²⁾, the Raman tensors and the Born charges, and r²SCAN+rVV10 finite displacements for the vibrations at Γ, in a clamped cell at 0 K and at low optical frequency", "program": "The DFT code, with our own scripts for combining those by Veithen, Gonze and Ghosez's formula", "known_error": "The error of these figures isn't known, since our tests against measurement counted no such run."}, "caution": "Some of these results are doubtful; see the notes after them.", "values": {"largest_r_pm_per_V": null, "largest_n3r_pm_per_V": null, "largest_n3r_over_the_permittivity_along_the_field_pm_per_V": null}, "structure": {"cell": {"a": 3.27, "c": 25.868}, "sites": [["Mo", "1a", 0, 0, 0], ["Mo", "1b", 0, 0, 0.5], ["Mo", "2h", "1/3", "2/3", 0.2456], ["Se", "2g", 0, 0, 0.1811], ["Se", "2g", 0, 0, 0.3102], ["Se", "2h", "1/3", "2/3", 0.4355], ["S", "2h", "1/3", "2/3", 0.059]], "relaxed_in": "r²SCAN+rVV10", "starting_structure": "a calculated one from the Alexandria database"}, "ground_state": {"method": "r²SCAN+rVV10", "program": "dft", "energy_above_hull_meV_per_atom": 9, "magnetic_order": "none"}, "notes_on_the_results": {"notes": ["This run failed a check, so its figures are only in these notes, as calculated, and aren't given as values. In r²SCAN+rVV10 the least direct gap is only 0.68 eV, under our limit of 0.7 eV, below which a response of third order depends strongly on the gap, and may not be converged.", "The electrons' response keeps r²SCAN's own gap, which is about 0.7 eV on its k-mesh, though a mesh can miss the band edges. The cell is clamped, as above its acoustic resonances, so the part that a piezoelectric strain adds is left out.", "r in pm/V, with its electrons' and its ions' parts in brackets, and x along a and z along c: r₂₂ = +0.12 (+0.12, 0.00), and symmetry gives the rest.", "The largest coefficient for any polarisation of the light and direction of the field is 0.12 pm/V, for light polarised along a and a field at θ = 90° from z and φ = 90° from x. The clamped permittivity along that field is 16.1.", "Of that coefficient, taken as positive, the electrons give +0.12 pm/V and the ions 0.00. The ions' largest parts come from the vibrations at 290 cm⁻¹ (−0.05 pm/V, with its kinetic energy 62% on Mo and 38% on Se), 365 cm⁻¹ (+0.03 pm/V, with 60% on S and 40% on Mo) and 290 cm⁻¹ (+0.02 pm/V, with 62% on Mo and 38% on Se).", "The electrons' refractive index n at low frequency is 3.971 for light polarised across c and 2.563 along it. A field E changes the refractive index n by −n³rE/2.", "The product n³r reaches 7.81 pm/V, for about the same light and field as r.", "The ratio of n³r to the clamped permittivity along the field reaches 0.49 pm/V, for light polarised along a and a field at θ = 57° from z and φ = −90° from x. There n is 3.971, the clamped permittivity is 13.3, and r is 0.10 pm/V, of which the electrons give +0.10 pm/V and the ions 0.00. The ions' largest parts come from the vibrations at 290 cm⁻¹ (−0.04 pm/V, with its kinetic energy 62% on Mo and 38% on Se) and 365 cm⁻¹ (+0.02 pm/V, with 60% on S and 40% on Mo).", "The remaining notes are on the crystal's structure and ground state.", "The crystal's relaxation began in space group P3m1 with 12 atoms in the primitive cell, and ended within 0.03 Å of the higher symmetry of space group P-6m2.", "In r²SCAN+rVV10, a gap as narrow as this crystal's is often half the real one, or less."]}, "run_times": {"this_property": ["r²SCAN DFPT Raman tensors and χ⁽²⁾ with their ground state (12 atoms, 49 k-points, 392-point k-mesh for the density and further k-points of its own for the field's response): 8.1 min on 16 vCPUs (AMD EPYC).", "r²SCAN+rVV10 finite-difference Γ-point phonons with their ground state (12 atoms, 288 k-points): 3.1 min on 16 vCPUs (AMD EPYC).", "r²SCAN DFPT permittivity and Born charges with their ground state (12 atoms, 288 k-points, further k-points of its own for the field's response): 52 s on 16 vCPUs (AMD EPYC).", "Together these used 3.2 vCPU-hours."]}}